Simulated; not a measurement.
{"formula": "C9H3N3", "space_group": "P2_1", "property": "spin–orbit splittings at the band edges", "method": {"name": "r²SCAN with spin–orbit coupling", "program": "dft", "known_error": "In our tests on 11 semiconductors with no atom heavier than tellurium, r²SCAN's split-off energies were typically 5% under the measured ones (in Carrier and Wei, arXiv:cond-mat/0403409), while its gaps are usually too narrow, and its spin splittings have had only one test against measurement (Sakano et al., arXiv:1205.3005)."}, "notes": ["The bands, and so the gap, were made self-consistent with spin–orbit coupling, with no atom moved.", "Coordinates of k are in the reciprocal axes of the conventional cell.", "The remaining notes are on the crystal's structure and ground state.", "In a crystal of molecules, the gap in r²SCAN+rVV10 was typically 35 to 45% narrower than by G₀W₀ in our tests."], "values": {"r²SCAN_gap_without_the_coupling_eV": 3.77, "r²SCAN_gap_with_the_coupling_eV": 3.77, "valence_top_at": "Γ", "conduction_bottom_at": "zone-boundary point k = (0.5, 0, 0)", "valence_spin_splitting_meV": 0, "valence_spin_splitting_coefficient_α_eV_Å": "under 0.05", "conduction_spin_splitting_meV": 0, "conduction_spin_splitting_coefficient_α_eV_Å": "under 0.05"}, "structure": {"cell": {"a": 3.793, "b": 7.683, "c": 13.15, "beta": 90.04}, "sites": [["C", "2a", 0.0307, 0, 0.339], ["C", "2a", 0.0795, 0.7221, 0.2515], ["C", "2a", 0.0957, 0.2936, 0.832], ["C", "2a", 0.1407, 0.8267, 0.3365], ["C", "2a", 0.1718, 0.1879, 0.9182], ["C", "2a", 0.1441, 0.5682, 0.7456], ["C", "2a", 0.208, 0.4666, 0.8316], ["C", "2a", 0.2716, 0.7425, 0.7438], ["C", "2a", 0.3164, 0.7539, 0.4223], ["H", "2a", 0.0823, 0.0798, 0.405], ["H", "2a", 0.1687, 0.5885, 0.2505], ["H", "2a", 0.348, 0.5199, 0.8963], ["N", "2a", 0.2422, 0.1026, 0.9877], ["N", "2a", 0.3859, 0.8819, 0.7432], ["N", "2a", 0.4601, 0.6936, 0.4914]], "relaxed_in": "r²SCAN+rVV10", "starting_structure": "a measured one from the Crystallography Open Database"}, "ground_state": {"method": "r²SCAN+rVV10", "program": "dft", "energy_above_hull_meV_per_atom": 385, "magnetic_order": "none"}, "notes_on_the_results": {"notes": ["Without the coupling, neither edge is a threefold level that lies clear of the other bands, so no split-off energy is given.", "Spins at the valence edge: the band's two branches lie within 1 meV of each other. Near Γ they have no splitting that is linear in k, or one with a coefficient under 0.05 eV Å.", "Spins at the conduction edge: the band's two branches lie within 1 meV of each other. Near the zone-boundary point k = (0.5, 0, 0) they have no splitting that is linear in k, or one with a coefficient under 0.05 eV Å."]}, "run_times": {"this_property": ["r²SCAN single point (30 atoms, 24 k-points): 12 s on 4 vCPUs (AMD EPYC).", "r²SCAN single point (30 atoms, 112 k-points): 17 s on 16 vCPUs (AMD EPYC).", "r²SCAN single point with band energies, 2 runs (30 atoms, 24 k-points): 10 s (bands at 10 k-points) and 11 s (bands at 47 k-points) on 16 vCPUs (AMD EPYC).", "r²SCAN+SOC single point with band energies (30 atoms, 24 k-points, with a search for the band edges over many further k-points): 74 s on 16 vCPUs (AMD EPYC).", "Together these used 31 vCPU-minutes."]}}